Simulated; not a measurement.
{"formula": "Bi3OsO7", "space_group": "P2_1", "property": "relaxed structure and formation energy", "method": {"name": "r²SCAN", "program": "dft", "known_error": "On oxides and halides in our tests, it missed measured formation enthalpies by 0.07 eV per atom and volumes by 1% on average. Its competing phases and elements may have used any of our builds. Put on one zero, their energies agreed within 0.13 meV per atom in nine of ten, but about one magnetic run in fifty ended in another state."}, "notes": ["The values with spin–orbit coupling rest on a further run, with no atom moved and the spins started along c. All the others leave it out. In our tests on four compounds of Pb, formation energies lay 0.12 eV per atom below measured enthalpies on average without the coupling, and 0.03 below with it.", "The hull is built from a list of measured and predicted phases of these elements, in the same method. Most of those were relaxed by a learned potential and then loosely by DFT, which in a few left the potential's cell as it was.", "In our tests the cohesive energies of 22 transition metals missed by 0.4 eV per atom on average, and a compound carries its elements' errors in proportion.", "Without spin–orbit coupling, which lowers free atoms of Tl, Pb, Bi and Po, the cohesive energy is too high.", "A label such as Bi1 counts that element's sites, in the structure's order.", "The formation energy is relative to rhombohedral Bi, hcp Os and O₂ molecules.", "Its gap is called direct or indirect in the zone of the magnetic cell, which is twice as large as the crystal's primitive cell and folds its bands.", "With spin–orbit coupling a gap in r²SCAN is usually too narrow, so it needn't be nearer the real one than the gap without.", "The magnetic orders were compared without spin–orbit coupling, which is strong on Os, and can change which is lowest.", "r²SCAN can choose the wrong magnetic order, or give one to a crystal that really has none."], "caution": "Some of these results are doubtful; see the notes after them.", "values": {"formation_energy_eV_per_atom": -1.247, "energy_above_hull_meV_per_atom": 16, "cohesive_energy_eV_per_atom": 4.42, "band_gap_eV": 0.59, "gap_is_direct": false, "least_direct_gap_eV": 0.86, "density_g_per_cm3": 9.7, "volume_Å3_per_atom": 14.45, "magnetic_order": "antiferromagnetic", "kind_of_order_is_decided_in_this_method": true, "net_moment_μB_per_formula_unit": 0.0, "formation_energy_with_spin_orbit_eV_per_atom": -1.119, "band_gap_with_spin_orbit_eV": 0.42, "dimensions_of_bonding": 3, "is_polar": true, "nearest_neighbours_Å": {"Os–O": 1.94, "Bi–O": 2.17}, "neighbours": {"Bi1 and Bi3": "7 O at 2.23 to 2.81 Å", "Bi2": "6 O at 2.17 to 2.74 Å [1 more O at 3.10 Å]", "Os": "6 O at 1.94 to 2.02 Å [OsO₆ octahedron, angles 81 to 96°]", "O1": "1 Os at 1.94 Å and 2 Bi at 2.28 and 2.47 Å", "O2": "2 Os at 1.95 Å (150° apart) and 2 Bi at 2.81 Å", "O3": "1 Os at 1.99 Å and 3 Bi (1 at 2.23, 1 at 2.53 and 1 at 2.59 Å)", "O4": "1 Os at 1.95 Å and 2 Bi at 2.27 and 2.57 Å", "O5": "1 Os at 2.02 Å and 3 Bi (1 at 2.29, 1 at 2.37 and 1 at 2.55 Å)", "O6": "4 Bi (2 at 2.28, 1 at 2.31 and 1 at 2.52 Å)", "O7": "4 Bi (3 at 2.17 to 2.35 and 1 at 2.74 Å)"}, "shortest_distances_of_other_pairs_Å": {"Bi–Os": 3.61, "Bi–Bi": 3.63, "Os–Os": 3.77}, "lowest_mixture_of_other_formulas": [{"formula": "Bi4Os2O11", "space_group": "P-1", "share_of_atoms": 0.773, "formation_energy_eV_per_atom": -1.258, "structure_is_by_analogy": true}, {"formula": "Bi2O3", "space_group": "P2_1/c", "share_of_atoms": 0.227, "formation_energy_eV_per_atom": -1.284, "structure_is_from": "the Materials Project"}], "energy_above_that_mixture_meV_per_atom": 16}, "structure": {"cell": {"a": 6.648, "b": 7.535, "c": 6.67, "beta": 107.87}, "sites": [["Bi", "2a", 0.0006, 0, 0.0201], ["Bi", "2a", 0.4644, 0.2436, 0.9533], ["Bi", "2a", 0.4797, 0.9945, 0.4927], ["Os", "2a", 0.0014, 0.7418, 0.5011], ["O", "2a", 0.0208, 0.7795, 0.7937], ["O", "2a", 0.0469, 0.9918, 0.4538], ["O", "2a", 0.0673, 0.2064, 0.8087], ["O", "2a", 0.3049, 0.7077, 0.5677], ["O", "2a", 0.315, 0.2759, 0.5841], ["O", "2a", 0.3599, 0.9789, 0.1298], ["O", "2a", 0.3628, 0.5359, 0.1473]], "relaxed_in": "r²SCAN", "before_relaxation": {"source": "a calculated one from the Alexandria database", "space_group": "C222_1", "cell": {"a": 7.91, "b": 10.942, "c": 7.546}, "sites": [["Bi", "4a", 0.0417, 0, 0], ["Bi", "8c", 0.2396, 0.2588, 0.7541], ["Os", "4a", 0.5006, 0, 0], ["O", "4b", 0, 0.1369, 0.25], ["O", "4b", 0, 0.534, 0.25], ["O", "4b", 0, 0.864, 0.25], ["O", "8c", 0.1715, 0.3711, 0.0279], ["O", "8c", 0.1964, 0.619, 0.5252]]}}, "notes_on_the_results": {"notes": ["DFT reaches this structure both by itself and after a learned potential has taken the relaxation's first steps. No distortion of lower symmetry was looked for, except any that an order of spins or orbitals brings, so the crystal may be unstable against one.", "The crystal's relaxation began in space group C222_1 with 22 atoms in the primitive cell, and didn't keep that symmetry.", "Through their 7 O, Bi1 and Bi3 each share edges with 5 Bi and 2 Os, and corners with 3 Bi and 2 Os. Through its 6 O, Bi2 shares edges with 6 Bi and 1 Os, and corners with 4 Bi (Bi–O–Bi 106 to 123°). Through its 6 O, Os shares edges with 5 Bi, and corners with 4 Bi and 2 Os (Os–O–Os 150°).", "Another structure of this formula, one from Alexandria in space group C222_1, lies 5 meV per atom above the crystal, which counts as a tie, and has nearly the same volume.", "Spin–orbit coupling changes the gap by at most a third, and on average narrows the direct gaps by under a third of the least one, so the bands are taken not to be inverted by it. Its band edges weren't searched for again with spin–orbit coupling, so its gap with that may be too wide.", "Without a U, the gap in r²SCAN of a compound with moments on an open d shell can be several times too narrow."]}, "run_times": {"relaxation_and_ground_state": ["The learned potential PET-MAD, first guess at the structure, which DFT may not use (22 atoms): 17 s on 4 vCPUs (AMD EPYC).", "r²SCAN single point, 15 runs: from 22 s (22 atoms, 36 k-points, spin-polarised) to 4.3 min (22 atoms, 300 k-points, spin-polarised) on 4 vCPUs, summing to 24 min.", "r²SCAN single point, 6 runs (44 atoms, spin-polarised): from 23 s (45 k-points, light settings) to 5.1 min (90 k-points, light settings) on 16 vCPUs, summing to 9.8 min.", "r²SCAN single point, 2 runs (spin-polarised): 4 s (22 atoms, 300 k-points) and 6 s (44 atoms, 90 k-points, light settings) on one H100 GPU.", "r²SCAN relaxation, 2 runs (22 atoms, spin-polarised): 1.8 min (48 k-points, 7 steps) and 4.2 min (128 k-points, 16 steps) on 4 vCPUs.", "r²SCAN relaxation, 4 runs (spin-polarised): from 43 s (22 atoms, 128 k-points, 7 steps) to 73 s (44 atoms, 36 k-points, 10 steps) on 16 vCPUs (AMD EPYC), summing to 3.8 min.", "r²SCAN relaxation, 2 runs (44 atoms, spin-polarised): 8 s (30 k-points, 7 steps) and 11 s (75 k-points, 6 steps) on one H100 GPU.", "r²SCAN single point with band energies, 3 runs (44 atoms, spin-polarised): from 5 s (24 k-points, bands at 10 k-points) to 7 s (75 k-points, bands at 65 k-points) on one H100 GPU, summing to 18 s.", "r²SCAN+SOC single point with band energies (44 atoms, 24 k-points, bands at 10 k-points): 2.6 min on 16 vCPUs (AMD EPYC).", "Together these used 6.3 vCPU-hours and 47 s of an H100."]}}